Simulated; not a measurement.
{"material": "amorphous Ga₀.₇Al₀.₃O₀.₉₁N₀.₃₉ on InAlAs₂", "family": "amorphous insulators on silicon, germanium and other cubic channels", "design": {"channel": "InAlAs2", "host": "Ga", "guest": "Al", "share": 0.3, "nitrogen": 0.3}, "what": "one periodic stack of amorphous Ga₀.₇Al₀.₃O₀.₉₁N₀.₃₉ and InAlAs₂(001), with two interfaces", "formula": "Al47Ga54In24As40N33O78", "method": "A stack is periodic, with two abrupt interfaces on InAlAs₂(001), and has no native oxide, interlayer, hydrogen or fixed charge. Both of the channel's faces end in Al and In. The insulator has just enough extra anions to take the electrons of the faces' cut bonds. The channel is an unstrained, ordered cell of eight atoms, and not a random alloy. The insulator was melted and quenched between the faces by the learned potential PET-MAD, with every mass set to 25 u, under restraints that keep the channel whole, its back bonds free of anions, the anions apart and the film unpolarised. Then r²SCAN relaxed it for up to about eight steps at one k-point, with the channel's inner planes held, and lined up the two sides by the potentials at their atoms. The insulator's edges are medians over 6 cells of the glass alone, which PET-MAD quenched and r²SCAN relaxed. They are from PBE0 with 1/ε∞ of exact exchange, in one snapshot of PET-MAD's zero-point and 300 K vibrations. The channel's edges are HSE06's at r²SCAN's lattice, with the valence edge raised as spin–orbit coupling raises r²SCAN's. The code is our DFT code, but for the channel's lattice and spin–orbit shift and the glass's ε∞, which are VASP's.", "check_against_measurements": {"summary": "This method failed its check, against internal photoemission from one group on 12 channels and photoemission from seven groups on silicon. Between channels, a change in the insulator's conduction edge over the channel's valence edge was 0.68 eV off (root mean square), where 0.5 was allowed and predicting no change gives 0.70. A change of insulator was 0.69 eV off for electrons, against 0.64, and 0.87 for holes, against 0.92. Without silica, both were about twice as far off as predicting no change. Against internal photoemission, the conduction edges of insulators other than silica lay 0.5 eV too low on silicon, on average, and 0.5 eV too high on germanium. Barriers for holes were 0.7 eV too high on average, and Al₂O₃'s and HfO₂'s on silicon 0.9 to 2.3 eV too high. Nine of the alloy channels weren't compared, SiGe among them. The channel's gap, which the barrier for electrons subtracts, is unchecked, as are the density, the permittivity and the bonds.", "properties": {}}, "caveats": ["The potential feels no long-range field, and it sets where the ions near the interface end up, and so the interface's dipole. Melting eight pairs again in r²SCAN moved their mean barriers by up to 0.7 eV, and the standard errors leave that out.", "A stack has a gap if r²SCAN gives it over 0.3 eV at its one k-point. The others are averaged in, and the mean is unsound if they are the majority.", "By our own rule, a cell is partly crystallised if its cations' strongest Bragg peak is over half a perfect crystal's. Glassy ones have 0.15 to 0.4 of it, and some lie between.", "The hybrid's gaps of these glasses can miss those of real films by about 2 eV either way. Silica's is 9.9 eV against a measured 8.9 (Afanas'ev and Stesmans, 2000)."], "this_stack": {"electron_barrier_ev": -0.121, "hole_barrier_ev": 2.79, "r2scan_gap_at_one_k_point_ev": 1.078}, "mean_of_all_stacks": {"electron_barrier_ev": 0.018, "hole_barrier_ev": 2.652, "percent_with_a_gap": 100.0}, "partly_crystallised": false, "strongest_bragg_peak_of_the_cations": 0.168, "mean_atom_of_the_channel_faces": {"bonds_to_insulator_anions": 2.125, "bonds_to_insulator_cations": 0.5, "bonds_along_the_face": 0.0, "share_with_under_four_bonds": 0.062}, "largest_force_left_ev_angstrom": 0.028, "quench_ps": 13.8, "structure_from_learned_potential": {"lattice_angstrom": [[11.771, 0.0, 0.0], [0.0, 11.771, 0.0], [0.0, 0.0, 34.673]], "sites_fractional": [["Al", 0.9695, 0.9995, 0.4367], ["In", 0.3035, 0.2895, 0.4186], ["Al", 0.0572, 0.5161, 0.4135], ["In", 0.2577, 0.7462, 0.4121], ["Al", 0.4463, 0.9833, 0.4425], ["In", 0.8257, 0.3228, 0.4265], ["Al", 0.5082, 0.4905, 0.4306], ["In", 0.7782, 0.7643, 0.4247], ["As", 0.142, 0.3726, 0.374], ["As", 0.4051, 0.1207, 0.385], ["As", 0.1034, 0.8844, 0.386], ["As", 0.4067, 0.6183, 0.3807], ["As", 0.6309, 0.3773, 0.3861], ["As", 0.9, 0.1395, 0.3853], ["As", 0.6132, 0.8729, 0.3872], ["As", 0.9045, 0.6294, 0.3803], ["Al", 0.0067, 0.2502, 0.3385], ["In", 0.2514, 0.0061, 0.3424], ["Al", 0.0062, 0.7586, 0.3385], ["In", 0.2648, 0.5138, 0.3358], ["Al", 0.513, 0.2525, 0.3413], ["In", 0.7496, 0.0034, 0.3441], ["Al", 0.5128, 0.7554, 0.3401], ["In", 0.7546, 0.507, 0.3403], ["As", 0.1142, 0.125, 0.297], ["As", 0.3858, 0.375, 0.297], ["As", 0.1142, 0.625, 0.297], ["As", 0.3858, 0.875, 0.297], ["As", 0.6142, 0.125, 0.297], ["As", 0.8858, 0.375, 0.297], ["As", 0.6142, 0.625, 0.297], ["As", 0.8858, 0.875, 0.297], ["Al", 0.0, 0.0, 0.2546], ["In", 0.25, 0.25, 0.2546], ["Al", 0.0, 0.5, 0.2546], ["In", 0.25, 0.75, 0.2546], ["Al", 0.5, 0.0, 0.2546], ["In", 0.75, 0.25, 0.2546], ["Al", 0.5, 0.5, 0.2546], ["In", 0.75, 0.75, 0.2546], ["As", 0.1142, 0.375, 0.2122], ["As", 0.3858, 0.125, 0.2122], ["As", 0.1142, 0.875, 0.2122], ["As", 0.3858, 0.625, 0.2122], ["As", 0.6142, 0.375, 0.2122], ["As", 0.8858, 0.125, 0.2122], ["As", 0.6142, 0.875, 0.2122], ["As", 0.8858, 0.625, 0.2122], ["Al", 0.0, 0.25, 0.1697], ["In", 0.25, 0.0, 0.1697], ["Al", 0.0, 0.75, 0.1697], ["In", 0.25, 0.5, 0.1697], ["Al", 0.5, 0.25, 0.1697], ["In", 0.75, 0.0, 0.1697], ["Al", 0.5, 0.75, 0.1697], ["In", 0.75, 0.5, 0.1697], ["As", 0.1142, 0.125, 0.1273], ["As", 0.3858, 0.375, 0.1273], ["As", 0.1142, 0.625, 0.1273], ["As", 0.3858, 0.875, 0.1273], ["As", 0.6142, 0.125, 0.1273], ["As", 0.8858, 0.375, 0.1273], ["As", 0.6142, 0.625, 0.1273], ["As", 0.8858, 0.875, 0.1273], ["Al", 0.9925, 0.0032, 0.0835], ["In", 0.2389, 0.2572, 0.0824], ["Al", 0.9997, 0.4978, 0.0811], ["In", 0.2471, 0.7499, 0.0838], ["Al", 0.4926, 0.0042, 0.0855], ["In", 0.7545, 0.2485, 0.0856], ["Al", 0.4946, 0.5073, 0.0845], ["In", 0.751, 0.7479, 0.0817], ["As", 0.0971, 0.364, 0.034], ["As", 0.3757, 0.1274, 0.0428], ["As", 0.1021, 0.8697, 0.0423], ["As", 0.379, 0.6237, 0.0396], ["As", 0.623, 0.3869, 0.0452], ["As", 0.8914, 0.1371, 0.0388], ["As", 0.5978, 0.8719, 0.0433], ["As", 0.8888, 0.6223, 0.0367], ["Al", 0.0039, 0.2635, 0.9672], ["In", 0.2572, 0.9707, 0.003], ["Al", 0.018, 0.7368, 0.9915], ["In", 0.232, 0.5036, 0.9982], ["Al", 0.5125, 0.2523, 0.0088], ["In", 0.7101, 0.0381, 0.0155], ["Al", 0.4737, 0.7663, 0.9942], ["In", 0.7762, 0.4681, 0.9955], ["O", 0.7511, 0.5528, 0.9403], ["O", 0.9469, 0.1238, 0.9493], ["O", 0.0392, 0.3135, 0.5333], ["Ga", 0.7499, 0.1062, 0.7792], ["Ga", 0.6609, 0.1139, 0.8616], ["O", 0.7095, 0.0926, 0.6083], ["O", 0.7514, 0.9812, 0.869], ["O", 0.1223, 0.4127, 0.6603], ["Ga", 0.2055, 0.1039, 0.4829], ["O", 0.225, 0.3189, 0.5866], ["Ga", 0.3779, 0.7372, 0.7863], ["N", 0.8677, 0.3437, 0.955], ["N", 0.1155, 0.2439, 0.9301], ["N", 0.9391, 0.7793, 0.6874], ["Ga", 0.1183, 0.797, 0.5367], ["Ga", 0.3506, 0.9364, 0.9288], ["Ga", 0.8759, 0.4399, 0.7655], ["Ga", 0.4342, 0.3578, 0.5095], ["Al", 0.6194, 0.6098, 0.6422], ["Ga", 0.1398, 0.5942, 0.9234], ["Al", 0.2672, 0.1849, 0.5664], ["Ga", 0.4775, 0.1103, 0.5117], ["Ga", 0.4974, 0.6176, 0.5078], ["O", 0.41, 0.3971, 0.4549], ["Ga", 0.6099, 0.6146, 0.9275], ["O", 0.1062, 0.6246, 0.9752], ["O", 0.8859, 0.0365, 0.8047], ["Al", 0.9843, 0.06, 0.7659], ["Al", 0.009, 0.4517, 0.6297], ["Ga", 0.5281, 0.1889, 0.9359], ["Ga", 0.1831, 0.3581, 0.9045], ["Al", 0.4774, 0.7732, 0.6249], ["Ga", 0.6568, 0.8133, 0.7857], ["O", 0.6617, 0.5877, 0.5354], ["N", 0.8911, 0.5145, 0.5326], ["Ga", 0.989, 0.9416, 0.6788], ["N", 0.266, 0.8247, 0.7484], ["Ga", 0.8999, 0.3707, 0.5557], ["Ga", 0.9566, 0.9301, 0.5924], ["O", 0.5041, 0.5249, 0.9048], ["N", 0.0815, 0.6529, 0.5147], ["Ga", 0.5741, 0.4998, 0.5746], ["O", 0.7721, 0.1857, 0.4651], ["O", 0.1781, 0.1027, 0.5372], ["Ga", 0.0262, 0.0481, 0.528], ["Ga", 0.6145, 0.988, 0.7261], ["O", 0.437, 0.0688, 0.9184], ["Ga", 0.3521, 0.9425, 0.5735], ["N", 0.5677, 0.9965, 0.476], ["N", 0.4971, 0.0022, 0.5556], ["Al", 0.1595, 0.0079, 0.8417], ["N", 0.8328, 0.6787, 0.4786], ["O", 0.3318, 0.268, 0.6574], ["Ga", 0.4324, 0.4719, 0.751], ["Ga", 0.9243, 0.7469, 0.8236], ["Al", 0.7553, 0.1069, 0.6586], ["N", 0.4129, 0.6358, 0.7423], ["Ga", 0.5025, 0.985, 0.8048], ["O", 0.7105, 0.9771, 0.6815], ["O", 0.3324, 0.6582, 0.4916], ["O", 0.039, 0.9829, 0.7261], ["O", 0.3697, 0.8452, 0.8846], ["N", 0.9464, 0.0904, 0.5758], ["O", 0.499, 0.7835, 0.5163], ["N", 0.6857, 0.7585, 0.7357], ["Ga", 0.0529, 0.6601, 0.6873], ["Ga", 0.4776, 0.7508, 0.8598], ["Ga", 0.8446, 0.7409, 0.7328], ["Ga", 0.306, 0.503, 0.8338], ["Ga", 0.6227, 0.2915, 0.7176], ["Al", 0.3928, 0.1407, 0.8747], ["O", 0.7847, 0.4068, 0.8726], ["O", 0.369, 0.2284, 0.5326], ["Ga", 0.0838, 0.3491, 0.4822], ["O", 0.6712, 0.181, 0.9098], ["Ga", 0.1924, 0.7967, 0.6243], ["Ga", 0.8544, 0.4593, 0.915], ["O", 0.3079, 0.0817, 0.6005], ["O", 0.8356, 0.8744, 0.6207], ["O", 0.5771, 0.6721, 0.5943], ["O", 0.6013, 0.1517, 0.9845], ["O", 0.8685, 0.6778, 0.5857], ["O", 0.2627, 0.094, 0.8606], ["Ga", 0.0348, 0.4733, 0.8477], ["Ga", 0.7927, 0.1164, 0.5631], ["Ga", 0.8588, 0.8302, 0.5042], ["Ga", 0.7585, 0.36, 0.6337], ["N", 0.9846, 0.7872, 0.7738], ["Ga", 0.8251, 0.2094, 0.9259], ["O", 0.1942, 0.7091, 0.6691], ["O", 0.0716, 0.4966, 0.5852], ["Ga", 0.354, 0.9644, 0.734], ["O", 0.6463, 0.1447, 0.7347], ["Ga", 0.2432, 0.7624, 0.8624], ["O", 0.7569, 0.3566, 0.7455], ["Al", 0.1171, 0.416, 0.7135], ["O", 0.9687, 0.822, 0.9551], ["Al", 0.8546, 0.2728, 0.7168], ["O", 0.5169, 0.0995, 0.6426], ["Ga", 0.9625, 0.5781, 0.4857], ["O", 0.89, 0.5864, 0.7495], ["O", 0.1997, 0.4474, 0.5095], ["O", 0.7203, 0.8258, 0.5354], ["Ga", 0.0372, 0.6324, 0.7681], ["O", 0.1936, 0.2533, 0.4645], ["O", 0.1873, 0.8653, 0.8264], ["O", 0.907, 0.0839, 0.657], ["O", 0.338, 0.0988, 0.7025], ["O", 0.1005, 0.7271, 0.5862], ["Ga", 0.4144, 0.4152, 0.9245], ["Ga", 0.9049, 0.0366, 0.8581], ["N", 0.3749, 0.8657, 0.9751], ["O", 0.7188, 0.0371, 0.5266], ["Al", 0.5948, 0.9114, 0.5229], ["N", 0.9826, 0.4381, 0.4525], ["O", 0.5877, 0.8827, 0.6196], ["Al", 0.3612, 0.804, 0.497], ["O", 0.7218, 0.2066, 0.821], ["N", 0.5057, 0.8175, 0.8097], ["N", 0.0585, 0.0503, 0.4748], ["Ga", 0.7031, 0.2803, 0.5], ["O", 0.5137, 0.0878, 0.8464], ["Ga", 0.2693, 0.6826, 0.7181], ["O", 0.3845, 0.038, 0.7781], ["O", 0.9622, 0.5773, 0.6515], ["Al", 0.9968, 0.6154, 0.5623], ["N", 0.4776, 0.3478, 0.721], ["O", 0.8994, 0.7958, 0.8737], ["O", 0.2021, 0.0041, 0.943], ["Ga", 0.3687, 0.1138, 0.6496], ["O", 0.7628, 0.7561, 0.8202], ["Al", 0.1469, 0.4033, 0.5548], ["N", 0.2579, 0.4741, 0.9352], ["O", 0.3614, 0.8576, 0.4494], ["O", 0.0081, 0.6045, 0.82], ["N", 0.1318, 0.7259, 0.8956], ["N", 0.5013, 0.6784, 0.6653], ["Ga", 0.1277, 0.8783, 0.7735], ["O", 0.0708, 0.9118, 0.6321], ["N", 0.0436, 0.9941, 0.8813], ["O", 0.4899, 0.8954, 0.7148], ["O", 0.6168, 0.7382, 0.8873], ["O", 0.1625, 0.5968, 0.4393], ["Al", 0.76, 0.547, 0.5005], ["O", 0.5693, 0.5858, 0.4622], ["N", 0.1311, 0.5762, 0.7279], ["O", 0.9263, 0.3789, 0.8122], ["N", 0.8404, 0.924, 0.4573], ["O", 0.7381, 0.4157, 0.4765], ["O", 0.3572, 0.0722, 0.4744], ["Ga", 0.8813, 0.7156, 0.6385], ["O", 0.8793, 0.1902, 0.8737], ["N", 0.344, 0.6613, 0.8355], ["Ga", 0.7249, 0.0357, 0.471], ["Al", 0.8259, 0.3006, 0.8426], ["O", 0.9726, 0.3689, 0.7237], ["N", 0.6572, 0.4715, 0.6197], ["N", 0.7466, 0.2595, 0.6758], ["O", 0.3907, 0.4337, 0.7986], ["N", 0.3411, 0.832, 0.6108], ["O", 0.4276, 0.2771, 0.8937], ["Al", 0.089, 0.0905, 0.9236], ["N", 0.9828, 0.8867, 0.5385], ["O", 0.5708, 0.6897, 0.9696], ["O", 0.5535, 0.25, 0.5015], ["Al", 0.2004, 0.2999, 0.6383], ["O", 0.1106, 0.1875, 0.636], ["Al", 0.7091, 0.8615, 0.6485], ["O", 0.1076, 0.0346, 0.7935], ["Al", 0.3478, 0.2618, 0.7099], ["Ga", 0.0258, 0.8391, 0.9071], ["Ga", 0.5362, 0.7275, 0.7145], ["O", 0.2292, 0.3333, 0.7266], ["Al", 0.5705, 0.0279, 0.6037], ["O", 0.8802, 0.1524, 0.7451], ["Al", 0.2032, 0.5867, 0.4895], ["O", 0.777, 0.2705, 0.5471], ["O", 0.0021, 0.5034, 0.9001], ["Ga", 0.7184, 0.7025, 0.5674], ["N", 0.6533, 0.976, 0.7801], ["O", 0.4692, 0.3169, 0.9648], ["Al", 0.9749, 0.1759, 0.621], ["N", 0.1834, 0.4219, 0.8539], ["N", 0.459, 0.4871, 0.539], ["N", 0.91, 0.3353, 0.6124], ["O", 0.7292, 0.7094, 0.6528], ["Ga", 0.742, 0.8197, 0.8698], ["O", 0.2631, 0.8679, 0.5299]]}, "structure_after_r2scan": {"lattice_angstrom": [[11.771, 0.0, 0.0], [0.0, 11.771, 0.0], [0.0, 0.0, 34.673]], "sites_fractional": [["Al", 0.9575, 0.9963, 0.4377], ["In", 0.2874, 0.2845, 0.4201], ["Al", 0.0408, 0.5132, 0.4165], ["In", 0.2437, 0.7407, 0.4129], ["Al", 0.4325, 0.9796, 0.4438], ["In", 0.8135, 0.3151, 0.4266], ["Al", 0.4905, 0.4866, 0.4309], ["In", 0.7713, 0.7667, 0.4232], ["As", 0.1306, 0.3728, 0.3761], ["As", 0.397, 0.1199, 0.3867], ["As", 0.096, 0.8826, 0.3865], ["As", 0.3983, 0.6188, 0.3821], ["As", 0.6216, 0.3759, 0.3872], ["As", 0.8927, 0.1362, 0.3857], ["As", 0.6043, 0.8728, 0.3877], ["As", 0.8973, 0.6297, 0.3809], ["Al", 0.0031, 0.2473, 0.3387], ["In", 0.2479, 0.0031, 0.3426], ["Al", 0.0034, 0.7552, 0.3383], ["In", 0.259, 0.5078, 0.3366], ["Al", 0.5074, 0.2498, 0.3414], ["In", 0.7453, 0.0004, 0.3438], ["Al", 0.5086, 0.7531, 0.3399], ["In", 0.7498, 0.5031, 0.3405], ["As", 0.1142, 0.125, 0.297], ["As", 0.3858, 0.375, 0.297], ["As", 0.1142, 0.625, 0.297], ["As", 0.3858, 0.875, 0.297], ["As", 0.6142, 0.125, 0.297], ["As", 0.8858, 0.375, 0.297], ["As", 0.6142, 0.625, 0.297], ["As", 0.8858, 0.875, 0.297], ["Al", 0.0, 0.0, 0.2546], ["In", 0.25, 0.25, 0.2546], ["Al", 0.0, 0.5, 0.2546], ["In", 0.25, 0.75, 0.2546], ["Al", 0.5, 0.0, 0.2546], ["In", 0.75, 0.25, 0.2546], ["Al", 0.5, 0.5, 0.2546], ["In", 0.75, 0.75, 0.2546], ["As", 0.1142, 0.375, 0.2122], ["As", 0.3858, 0.125, 0.2122], ["As", 0.1142, 0.875, 0.2122], ["As", 0.3858, 0.625, 0.2122], ["As", 0.6142, 0.375, 0.2122], ["As", 0.8858, 0.125, 0.2122], ["As", 0.6142, 0.875, 0.2122], ["As", 0.8858, 0.625, 0.2122], ["Al", 0.0, 0.25, 0.1697], ["In", 0.25, 0.0, 0.1697], ["Al", 0.0, 0.75, 0.1697], ["In", 0.25, 0.5, 0.1697], ["Al", 0.5, 0.25, 0.1697], ["In", 0.75, 0.0, 0.1697], ["Al", 0.5, 0.75, 0.1697], ["In", 0.75, 0.5, 0.1697], ["As", 0.1142, 0.125, 0.1273], ["As", 0.3858, 0.375, 0.1273], ["As", 0.1142, 0.625, 0.1273], ["As", 0.3858, 0.875, 0.1273], ["As", 0.6142, 0.125, 0.1273], ["As", 0.8858, 0.375, 0.1273], ["As", 0.6142, 0.625, 0.1273], ["As", 0.8858, 0.875, 0.1273], ["Al", 0.9925, 0.0036, 0.0836], ["In", 0.2385, 0.2584, 0.0832], ["Al", 0.9992, 0.4983, 0.0814], ["In", 0.2475, 0.7494, 0.084], ["Al", 0.493, 0.0051, 0.0855], ["In", 0.7548, 0.2481, 0.0855], ["Al", 0.4941, 0.5075, 0.0846], ["In", 0.7507, 0.7486, 0.0824], ["As", 0.095, 0.3625, 0.0349], ["As", 0.3736, 0.1283, 0.0437], ["As", 0.0998, 0.8675, 0.0432], ["As", 0.3784, 0.6232, 0.0395], ["As", 0.6211, 0.386, 0.0457], ["As", 0.8926, 0.1372, 0.0384], ["As", 0.6002, 0.8727, 0.0439], ["As", 0.8863, 0.6226, 0.0374], ["Al", 0.9954, 0.259, 0.9702], ["In", 0.2533, 0.9733, 0.0048], ["Al", 0.0161, 0.7359, 0.9927], ["In", 0.228, 0.5045, 0.9987], ["Al", 0.5088, 0.2528, 0.0098], ["In", 0.7115, 0.0375, 0.0138], ["Al", 0.4741, 0.7691, 0.9963], ["In", 0.7721, 0.4677, 0.997], ["O", 0.7463, 0.5505, 0.9415], ["O", 0.9394, 0.1203, 0.9501], ["O", 0.026, 0.3038, 0.5355], ["Ga", 0.7424, 0.0969, 0.7806], ["Ga", 0.6542, 0.1089, 0.8632], ["O", 0.6917, 0.0893, 0.61], ["O", 0.7451, 0.9779, 0.8707], ["O", 0.1086, 0.4068, 0.6629], ["Ga", 0.191, 0.0995, 0.4845], ["O", 0.2089, 0.3118, 0.5885], ["Ga", 0.3711, 0.7326, 0.7884], ["N", 0.8612, 0.3406, 0.957], ["N", 0.1096, 0.242, 0.9337], ["N", 0.919, 0.7719, 0.6892], ["Ga", 0.0976, 0.7927, 0.5369], ["Ga", 0.3508, 0.9369, 0.9317], ["Ga", 0.8658, 0.4395, 0.767], ["Ga", 0.4167, 0.3526, 0.511], ["Al", 0.6054, 0.605, 0.6424], ["Ga", 0.1316, 0.5911, 0.9232], ["Al", 0.2503, 0.1791, 0.5676], ["Ga", 0.4634, 0.106, 0.513], ["Ga", 0.464, 0.6133, 0.5118], ["O", 0.396, 0.3946, 0.457], ["Ga", 0.6064, 0.6157, 0.9294], ["O", 0.1028, 0.6238, 0.9754], ["O", 0.8779, 0.0276, 0.8061], ["Al", 0.9757, 0.0496, 0.767], ["Al", 0.9966, 0.4475, 0.6317], ["Ga", 0.5243, 0.1911, 0.9369], ["Ga", 0.1724, 0.3558, 0.9066], ["Al", 0.4624, 0.7667, 0.624], ["Ga", 0.6491, 0.8025, 0.7868], ["O", 0.6519, 0.5716, 0.5359], ["N", 0.8891, 0.5067, 0.5395], ["Ga", 0.9706, 0.9365, 0.68], ["N", 0.2605, 0.8221, 0.7518], ["Ga", 0.885, 0.3629, 0.5581], ["Ga", 0.9373, 0.9255, 0.5931], ["O", 0.4963, 0.5295, 0.9075], ["N", 0.0568, 0.6513, 0.5148], ["Ga", 0.565, 0.492, 0.575], ["O", 0.7567, 0.1824, 0.467], ["O", 0.1632, 0.0937, 0.5391], ["Ga", 0.0099, 0.0435, 0.5292], ["Ga", 0.5975, 0.9874, 0.7273], ["O", 0.4316, 0.071, 0.9198], ["Ga", 0.3341, 0.9385, 0.5742], ["N", 0.553, 0.9916, 0.4781], ["N", 0.4806, 0.9978, 0.5572], ["Al", 0.1564, 0.0166, 0.8441], ["N", 0.8048, 0.6716, 0.4783], ["O", 0.316, 0.2639, 0.6595], ["Ga", 0.4129, 0.4652, 0.7517], ["Ga", 0.9209, 0.7432, 0.8277], ["Al", 0.74, 0.1018, 0.6602], ["N", 0.3938, 0.6303, 0.7434], ["Ga", 0.4971, 0.9778, 0.8063], ["O", 0.6945, 0.9707, 0.683], ["O", 0.311, 0.6547, 0.4944], ["O", 0.0239, 0.9802, 0.7257], ["O", 0.37, 0.8375, 0.8895], ["N", 0.9298, 0.086, 0.5775], ["O", 0.4788, 0.7773, 0.5186], ["N", 0.6558, 0.7311, 0.7385], ["Ga", 0.0364, 0.657, 0.6889], ["Ga", 0.4723, 0.7437, 0.8621], ["Ga", 0.8002, 0.7091, 0.7219], ["Ga", 0.2948, 0.5015, 0.8356], ["Ga", 0.6121, 0.2877, 0.72], ["Al", 0.389, 0.1428, 0.8759], ["O", 0.7786, 0.3978, 0.8747], ["O", 0.352, 0.2234, 0.5341], ["Ga", 0.0675, 0.3441, 0.4841], ["O", 0.6672, 0.1774, 0.9111], ["Ga", 0.1764, 0.7918, 0.625], ["Ga", 0.848, 0.4548, 0.9165], ["O", 0.2909, 0.0768, 0.6022], ["O", 0.8179, 0.8697, 0.6225], ["O", 0.5705, 0.6674, 0.5948], ["O", 0.5959, 0.1516, 0.9856], ["O", 0.8568, 0.6754, 0.5868], ["O", 0.2546, 0.1087, 0.8623], ["Ga", 0.0232, 0.4677, 0.8484], ["Ga", 0.7761, 0.1119, 0.5644], ["Ga", 0.8408, 0.8245, 0.5045], ["Ga", 0.7457, 0.3538, 0.6355], ["N", 0.0007, 0.7886, 0.7836], ["Ga", 0.821, 0.2082, 0.9262], ["O", 0.176, 0.7134, 0.6719], ["O", 0.0674, 0.4937, 0.5894], ["Ga", 0.3421, 0.9617, 0.7359], ["O", 0.633, 0.1408, 0.7374], ["Ga", 0.2415, 0.7647, 0.8658], ["O", 0.7467, 0.3553, 0.7469], ["Al", 0.1063, 0.4157, 0.7157], ["O", 0.9678, 0.824, 0.957], ["Al", 0.8447, 0.2683, 0.7192], ["O", 0.4989, 0.0936, 0.6448], ["Ga", 0.925, 0.5619, 0.4906], ["O", 0.8737, 0.5871, 0.7487], ["O", 0.1811, 0.4459, 0.5116], ["O", 0.7029, 0.8167, 0.5359], ["Ga", 0.0204, 0.6382, 0.7692], ["O", 0.1803, 0.2497, 0.4672], ["O", 0.2062, 0.8792, 0.8314], ["O", 0.8903, 0.0782, 0.6581], ["O", 0.3216, 0.0957, 0.7048], ["O", 0.0875, 0.7222, 0.5869], ["Ga", 0.4083, 0.4153, 0.9254], ["Ga", 0.8991, 0.0327, 0.8592], ["N", 0.3744, 0.8692, 0.9784], ["O", 0.7055, 0.0283, 0.5284], ["Al", 0.5795, 0.9056, 0.5247], ["N", 0.9651, 0.4331, 0.455], ["O", 0.5698, 0.8787, 0.6209], ["Al", 0.342, 0.8023, 0.4981], ["O", 0.7142, 0.1986, 0.8222], ["N", 0.5, 0.8112, 0.812], ["N", 0.0445, 0.0456, 0.4764], ["Ga", 0.6888, 0.2812, 0.5007], ["O", 0.5075, 0.0811, 0.8478], ["Ga", 0.2506, 0.6821, 0.7209], ["O", 0.3834, 0.0359, 0.7788], ["O", 0.9463, 0.5725, 0.6534], ["Al", 0.9885, 0.608, 0.5644], ["N", 0.4664, 0.3418, 0.7232], ["O", 0.8901, 0.7912, 0.8775], ["O", 0.1984, 0.0024, 0.9445], ["Ga", 0.3504, 0.1091, 0.6514], ["O", 0.7591, 0.7558, 0.8214], ["Al", 0.1304, 0.398, 0.5568], ["N", 0.252, 0.473, 0.9357], ["O", 0.3478, 0.8531, 0.4507], ["O", 0.9788, 0.5899, 0.8194], ["N", 0.1208, 0.7217, 0.8942], ["N", 0.4854, 0.6731, 0.6646], ["Ga", 0.1341, 0.8738, 0.782], ["O", 0.05, 0.9026, 0.6332], ["N", 0.0388, 0.9931, 0.8827], ["O", 0.4757, 0.8916, 0.7154], ["O", 0.6125, 0.7355, 0.8889], ["O", 0.1493, 0.5931, 0.4403], ["Al", 0.6943, 0.5583, 0.4873], ["O", 0.5532, 0.5769, 0.4666], ["N", 0.1145, 0.5763, 0.7297], ["O", 0.9156, 0.3716, 0.8127], ["N", 0.8278, 0.9207, 0.4583], ["O", 0.7226, 0.4147, 0.4761], ["O", 0.3425, 0.0657, 0.4766], ["Ga", 0.8677, 0.7131, 0.6385], ["O", 0.8752, 0.1863, 0.8743], ["N", 0.3363, 0.6591, 0.838], ["Ga", 0.7104, 0.0316, 0.4724], ["Al", 0.8177, 0.2942, 0.8432], ["O", 0.9625, 0.3669, 0.7263], ["N", 0.6448, 0.4657, 0.6212], ["N", 0.7343, 0.2544, 0.6783], ["O", 0.382, 0.4349, 0.8006], ["N", 0.3253, 0.8272, 0.6116], ["O", 0.4287, 0.2782, 0.8946], ["Al", 0.0836, 0.0888, 0.9256], ["N", 0.9629, 0.8832, 0.5396], ["O", 0.5718, 0.6916, 0.9719], ["O", 0.5397, 0.2478, 0.5051], ["Al", 0.1852, 0.2949, 0.6398], ["O", 0.0952, 0.1821, 0.6393], ["Al", 0.6912, 0.857, 0.649], ["O", 0.1009, 0.0327, 0.7953], ["Al", 0.3357, 0.2589, 0.7117], ["Ga", 0.02, 0.8382, 0.9084], ["Ga", 0.5105, 0.7211, 0.7143], ["O", 0.2253, 0.3424, 0.7295], ["Al", 0.5522, 0.0243, 0.6052], ["O", 0.8709, 0.1482, 0.7477], ["Al", 0.1787, 0.5841, 0.4907], ["O", 0.7605, 0.2657, 0.5485], ["O", 0.9952, 0.4989, 0.9014], ["Ga", 0.7114, 0.6875, 0.565], ["N", 0.6463, 0.9653, 0.7796], ["O", 0.4648, 0.3187, 0.9661], ["Al", 0.9607, 0.1705, 0.6228], ["N", 0.1729, 0.4203, 0.8558], ["N", 0.4415, 0.4807, 0.5421], ["N", 0.8975, 0.3291, 0.6151], ["O", 0.7163, 0.7036, 0.6572], ["Ga", 0.7353, 0.8177, 0.8709], ["O", 0.2442, 0.864, 0.5313]]}, "definitions": "The barrier for holes is the channel's valence edge less the insulator's, and that for electrons is the insulator's conduction edge less the channel's. By our own rule, the glass's valence edge passes over one filled level for every 20 anions, which in oxides usually puts it 0.2 to 0.7 eV under the highest, and with nitrogen can put it further. Its conduction edge passes over up to as many empty levels that are spread over fewer than ten atoms.", "run_times": ["r²SCAN and HSE06 on the channel's crystal in our DFT code (8 atoms): 322 s on 16 vCPUs (Intel Xeon).", "melt, quench and vibrations of the glass with PET-MAD, 6 runs (129 atoms): 3,050 to 4,004 s each on 4 vCPUs (AMD EPYC).", "r²SCAN relaxation of the glass in our DFT code, 6 runs (129 atoms): 147 to 541 s each on 16 vCPUs (AMD EPYC, Intel Xeon).", "levels of the glass in our DFT code, once with HSE06 and twice with dielectric-dependent PBE0, 6 runs (129 atoms): 323 to 1,130 s each on 16 vCPUs (AMD EPYC, Intel Xeon).", "melt and quench of the insulator on the channel with PET-MAD, 10 runs (276 atoms): 1,274 to 2,020 s each on 16 vCPUs (AMD EPYC).", "r²SCAN relaxation of the stack in our DFT code, 10 runs (276 atoms): 225 to 588 s each on 16 vCPUs (AMD EPYC, Intel Xeon)."]}